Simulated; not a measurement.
{"formula": "Sr4Al6O12(SO4)", "space_group": "I-43m", "property": "spin–orbit splittings at the band edges", "method": {"name": "r²SCAN with spin–orbit coupling", "program": "dft", "known_error": "In our tests on 11 semiconductors with no atom heavier than tellurium, r²SCAN's split-off energies were typically 5% under the measured ones (in Carrier and Wei, arXiv:cond-mat/0403409), while its gaps are usually too narrow, and its spin splittings have had only one test against measurement (Sakano et al., arXiv:1205.3005)."}, "notes": ["The bands, and so the gap, were made self-consistent with spin–orbit coupling, with no atom moved.", "The remaining notes are on the crystal's structure and ground state.", "The gap in r²SCAN is typically 20 to 30% too narrow, by our tests."], "caution": "The crystal's structure or ground state is in some doubt; see the notes after the results.", "values": {"r²SCAN_gap_without_the_coupling_eV": 4.62, "r²SCAN_gap_with_the_coupling_eV": 4.62, "valence_top_at": "Γ", "conduction_bottom_at": "Γ", "valence_spin_splitting_meV": 0, "valence_spin_splitting_coefficient_α_eV_Å": "under 0.05", "conduction_spin_splitting_meV": 0, "conduction_spin_splitting_coefficient_α_eV_Å": "under 0.05"}, "structure": {"cell": {"a": 9.494}, "sites": [["Sr", "8c", 0.2374, 0.2374, 0.2374], ["Al", "12d", 0.25, 0.5, 0], ["S", "2a", 0, 0, 0], ["O", "8c", 0.0899, 0.0899, 0.0899], ["O", "24g", 0.1588, 0.1588, 0.4902]], "relaxed_in": "r²SCAN", "starting_structure": "a calculated one from the Open Quantum Materials Database"}, "ground_state": {"method": "r²SCAN", "program": "dft", "energy_above_hull_meV_per_atom": 9, "magnetic_order": "none"}, "notes_on_the_results": {"notes": ["Without the coupling, neither edge is a threefold level that lies clear of the other bands, so no split-off energy is given.", "Spins at the valence edge: the band's two branches lie within 1 meV of each other. Near Γ they have no splitting that is linear in k, or one with a coefficient under 0.05 eV Å.", "Spins at the conduction edge: the band's two branches lie within 1 meV of each other. Near Γ they have no splitting that is linear in k, or one with a coefficient under 0.05 eV Å.", "The remaining notes are on the crystal's structure and ground state.", "The crystal lies 9 meV per atom above another structure of this formula, in space group Aem2."]}, "run_times": {"this_property": ["r²SCAN+SOC single point with band energies (27 atoms, 3×3×3 k-mesh, with a search for the band edges over many further k-points): 60 s on 16 vCPUs (AMD EPYC)."]}}